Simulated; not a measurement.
{"material": "Mg(0001) on Ta-ended Ta₂AlC(0001) (211 MAX structure)", "family": "metal films on conducting carbides and nitrides", "design": {"metal": "Mg(0001)", "substrate": "Ta2AlC(0001):Ta"}, "interface": "Mg(0001) on Ta-ended Ta₂AlC(0001) (211 MAX structure)", "metal_structure": "hcp", "model": "A clean film on a clean face, at 0 K. It is strained to a common cell with at least six of its atoms to a layer, and never to a smaller one or a multiple of that, even where the two lattices match, so it usually meets the face at many different sites. The work of adhesion is the work to part them, or twice the metal's surface energy if that is less. The contact angle follows from it by the Young–Dupré equation.", "method": "r²SCAN+rVV10 with PAW at 450 eV, in the DFT code. The learned potential PET-MAD searched for the face's reconstruction and the film's placing, and DFT relaxed the lowest that it found, with the ceramic's lower half held and the film's outer layers rigid. There is no dipole correction. Each material's crystal and surface energy, and an insulator's band edges, were calculated once beforehand, and aren't among this design's timed runs.", "check_against_measurements": {"summary": "The work of adhesion was compared with published wetting, mostly read at second hand (Samsonov 1980, Xiao 1996, Nicholas 1998, Frage 2002, and others). Nearly all is of liquid drops, whose works were divided by 0.78, the median ratio of the liquids' measured tensions to the calculated surface energies. Only six pairs on these crystals were scored, too few for a verdict. Changes between Ag, Cu, Co and Ni on TiN were 0.89 J/m² off, against 1.68 for predicting none. The one change of substrate was 2.7 J/m² off, against a single doubtful angle for Co on ZrN, so the least change is supported only for a change of metal. On TiN and TiC, Ag, Cu, Co and Sn came out 0.5 to 1.2 J/m² too high. Pairs that reacted in the laboratory or were disputed were left out, though some are allowed here, such as Co on TiC. The angle was not scored, and the height is unchecked. Those six are all on the rock salt structure. Two that were found later, Cu on Mo₂C and Ag on Ti₂SnC, were missed by 0.1 and 0.2 J/m². The second was calculated to wet fully, so its value is just twice silver's surface energy. The other structures are unchecked, as are films of Sb, Bi and compounds.", "properties": {"work of adhesion": {"bar": "missed, with an error in a change of 1.30 J/m² where at most 0.45 was allowed, on 4 independent changes where 8 were needed", "least_change_taken_as_resolved": "1.5 J/m²"}}}, "known_limit": "The work to part is the strained film's, while the metal's surface energy is the unstrained one. The contact angle, the cap on the work of adhesion and any interface energy therefore mix the two, and may be biased where the strain changes the film's area by over 5%, as it does in this cell. The size of that bias wasn't calculated.", "warnings": ["This face's ending names its highest atoms, or an ionic crystal's highest cation, which needn't make up its whole outer plane."], "caution": "Some of these results are doubtful; see the notes after them.", "work_of_adhesion_J_per_m2": 1.33, "work_to_part_J_per_m2": 3.14, "work_to_part_before_sides_relax_J_per_m2": 3.37, "work_to_part_by_PET_MAD_J_per_m2": 3.07, "given_back_as_sides_relax_J_per_m2": {"film": 0.22, "ceramic": 0.02}, "contact_angle_degrees": 0, "metal_surface_energy_J_per_m2": 0.66, "ceramic_surface_energy_mean_of_both_faces_J_per_m2": 2.78, "first_layer_above_highest_ceramic_atom_angstrom": 2.45, "first_layer_to_nearest_ceramic_atom": {"Mg–Al": {"least_angstrom": 7.35, "mean_angstrom": 7.39, "film_atoms": 7, "film_atoms_near_the_least": 7, "near_means_within_angstrom": 0.35}, "Mg–Ta": {"least_angstrom": 2.98, "mean_angstrom": 3.01, "film_atoms": 7, "film_atoms_near_the_least": 7, "near_means_within_angstrom": 0.35}, "Mg–C": {"least_angstrom": 4.04, "mean_angstrom": 4.08, "film_atoms": 7, "film_atoms_near_the_least": 7, "near_means_within_angstrom": 0.35}}, "in_the_top_angstrom_of_a_cell_of_the_bare_face": "1 Ta", "area_angstrom2": 57.1, "film_principal_strains": [-0.0362, -0.0362], "angle_as_laid_between_film_shortest_in_plane_bond_and_face_shortest_repeat_degrees": 21.8, "k_mesh": [4, 4, 1], "crystals": ["Ta₂AlC is indexed in P63/mmc, with a = 3.069 Å, c = 13.909 Å, as DFT relaxed it. It started from the Materials Project's entry mp-1025441, which PET-MAD relaxed first."], "structure_relaxed_by_PET_MAD": {"cell_angstrom": [[-6.137, -5.315, 0.0], [1.534, -7.973, 0.0], [0.0, 0.0, 33.162]], "elements": ["Al", "Al", "Al", "Al", "Al", "Al", "Al", "Ta", "Ta", "Ta", "Ta", "Ta", "Ta", "Ta", "C", "C", "C", "C", "C", "C", "C", "Ta", "Ta", "Ta", "Ta", "Ta", "Ta", "Ta", "Al", "Al", "Al", "Al", "Al", "Al", "Al", "Ta", "Ta", "Ta", "Ta", "Ta", "Ta", "Ta", "C", "C", "C", "C", "C", "C", "C", "Ta", "Ta", "Ta", "Ta", "Ta", "Ta", "Ta", "Mg", "Mg", "Mg", "Mg", "Mg", "Mg", "Mg", "Mg", "Mg", "Mg", "Mg", "Mg", "Mg", "Mg", "Mg", "Mg", "Mg", "Mg", "Mg", "Mg", "Mg", "Mg", "Mg", "Mg", "Mg", "Mg", "Mg", "Mg"], "positions_angstrom": [[-3.071, -8.857, 5.5], [-4.606, -6.2, 5.5], [-1.537, -6.2, 5.5], [-3.071, -3.542, 5.5], [-0.003, -3.542, 5.5], [-0.003, -8.857, 5.5], [-4.606, -11.515, 5.5], [-1.54, -9.741, 7.719], [-3.074, -7.084, 7.719], [-0.006, -7.084, 7.719], [-1.54, -4.426, 7.719], [-4.609, -9.741, 7.719], [-0.006, -1.768, 7.719], [-4.609, -4.426, 7.719], [-3.072, -10.629, 8.976], [-4.606, -7.971, 8.976], [-1.537, -7.971, 8.976], [-3.072, -5.314, 8.976], [-0.003, -5.314, 8.976], [-1.537, -2.656, 8.976], [1.532, -7.971, 8.976], [-3.069, -8.858, 10.237], [-4.603, -6.201, 10.237], [-1.534, -6.201, 10.237], [-3.069, -3.543, 10.237], [0.0, -3.543, 10.237], [0.0, -8.858, 10.237], [-4.603, -11.516, 10.237], [-1.539, -9.749, 12.489], [-3.073, -7.092, 12.489], [-0.004, -7.091, 12.489], [-1.54, -4.433, 12.489], [-4.608, -9.748, 12.489], [-0.004, -1.775, 12.488], [-4.607, -4.433, 12.489], [-3.07, -8.864, 14.731], [-4.603, -6.205, 14.73], [-1.535, -6.205, 14.731], [-3.07, -3.547, 14.731], [-0.002, -3.547, 14.731], [-0.001, -8.863, 14.731], [-4.603, -11.52, 14.731], [-3.068, -10.634, 16.0], [-4.602, -7.978, 15.997], [-1.531, -7.98, 15.996], [-3.071, -5.323, 15.998], [-0.0, -5.319, 15.996], [-1.534, -2.665, 15.999], [-6.135, -5.32, 15.997], [-1.531, -9.75, 17.253], [-3.062, -7.1, 17.247], [0.002, -7.088, 17.248], [-1.541, -4.44, 17.25], [-4.607, -9.749, 17.249], [-0.0, -1.774, 17.246], [-4.603, -4.432, 17.251], [-6.126, -19.525, 19.705], [-3.008, -14.206, 19.66], [-4.67, -16.812, 19.669], [-7.664, -16.829, 19.71], [-4.603, -11.519, 19.702], [-4.58, -22.091, 19.687], [-1.567, -16.896, 19.693], [-3.88, -17.08, 22.493], [-6.807, -18.181, 22.408], [-3.599, -14.006, 22.527], [-6.392, -15.227, 22.443], [-3.082, -10.98, 22.402], [-4.43, -20.113, 22.395], [-1.102, -15.845, 22.446], [-5.061, -18.446, 25.099], [-1.773, -14.27, 25.099], [-4.622, -15.408, 25.099], [-7.472, -16.547, 25.099], [-4.184, -12.371, 25.099], [-5.499, -21.483, 25.099], [-2.211, -17.307, 25.099], [-3.965, -17.054, 27.662], [-6.814, -18.192, 27.662], [-3.526, -14.016, 27.662], [-6.376, -15.155, 27.662], [-3.088, -10.979, 27.662], [-4.403, -20.091, 27.662], [-1.115, -15.915, 27.662]]}, "structure_relaxed_by_DFT": {"cell_angstrom": [[-6.137, -5.315, 0.0], [1.534, -7.973, 0.0], [0.0, 0.0, 33.162]], "elements": ["Al", "Al", "Al", "Al", "Al", "Al", "Al", "Ta", "Ta", "Ta", "Ta", "Ta", "Ta", "Ta", "C", "C", "C", "C", "C", "C", "C", "Ta", "Ta", "Ta", "Ta", "Ta", "Ta", "Ta", "Al", "Al", "Al", "Al", "Al", "Al", "Al", "Ta", "Ta", "Ta", "Ta", "Ta", "Ta", "Ta", "C", "C", "C", "C", "C", "C", "C", "Ta", "Ta", "Ta", "Ta", "Ta", "Ta", "Ta", "Mg", "Mg", "Mg", "Mg", "Mg", "Mg", "Mg", "Mg", "Mg", "Mg", "Mg", "Mg", "Mg", "Mg", "Mg", "Mg", "Mg", "Mg", "Mg", "Mg", "Mg", "Mg", "Mg", "Mg", "Mg", "Mg", "Mg", "Mg"], "positions_angstrom": [[-3.071, -8.857, 5.5], [-4.606, -6.2, 5.5], [-1.537, -6.2, 5.5], [-3.071, -3.542, 5.5], [-0.003, -3.542, 5.5], [-0.003, -8.857, 5.5], [-4.606, -11.515, 5.5], [-1.54, -9.741, 7.719], [-3.074, -7.084, 7.719], [-0.006, -7.084, 7.719], [-1.54, -4.426, 7.719], [-4.609, -9.741, 7.719], [-0.006, -1.768, 7.719], [-4.609, -4.426, 7.719], [-3.072, -10.629, 8.976], [-4.606, -7.971, 8.976], [-1.537, -7.971, 8.976], [-3.072, -5.314, 8.976], [-0.003, -5.314, 8.976], [-1.537, -2.656, 8.976], [1.532, -7.971, 8.976], [-3.069, -8.858, 10.237], [-4.603, -6.201, 10.237], [-1.534, -6.201, 10.237], [-3.069, -3.543, 10.237], [0.0, -3.543, 10.237], [0.0, -8.858, 10.237], [-4.603, -11.516, 10.237], [-1.533, -9.742, 12.446], [-3.067, -7.084, 12.446], [0.002, -7.084, 12.446], [-1.533, -4.426, 12.446], [-4.602, -9.742, 12.446], [0.002, -1.768, 12.445], [-4.601, -4.426, 12.446], [-3.068, -8.859, 14.674], [-4.602, -6.199, 14.674], [-1.535, -6.2, 14.672], [-3.07, -3.542, 14.675], [-0.001, -3.542, 14.673], [-0.0, -8.857, 14.673], [-4.602, -11.513, 14.673], [-3.069, -10.626, 15.941], [-4.603, -7.971, 15.936], [-1.529, -7.973, 15.935], [-3.072, -5.318, 15.937], [-0.004, -5.312, 15.934], [-1.535, -2.659, 15.938], [-6.136, -5.31, 15.936], [-1.529, -9.744, 17.173], [-3.059, -7.096, 17.165], [0.003, -7.08, 17.17], [-1.543, -4.436, 17.17], [-4.61, -9.744, 17.168], [0.0, -1.767, 17.16], [-4.602, -4.425, 17.171], [-6.126, -19.514, 19.641], [-3.012, -14.196, 19.59], [-4.668, -16.811, 19.6], [-7.661, -16.821, 19.65], [-4.605, -11.512, 19.639], [-4.585, -22.081, 19.623], [-1.569, -16.879, 19.627], [-3.881, -17.085, 22.447], [-6.803, -18.172, 22.374], [-3.596, -14.004, 22.483], [-6.398, -15.22, 22.405], [-3.08, -10.978, 22.375], [-4.432, -20.118, 22.354], [-1.109, -15.842, 22.404], [-5.062, -18.445, 25.034], [-1.774, -14.269, 25.034], [-4.624, -15.408, 25.034], [-7.473, -16.547, 25.034], [-4.185, -12.37, 25.034], [-5.5, -21.482, 25.034], [-2.212, -17.306, 25.034], [-3.966, -17.053, 27.597], [-6.815, -18.192, 27.597], [-3.528, -14.016, 27.597], [-6.377, -15.155, 27.597], [-3.089, -10.978, 27.597], [-4.404, -20.09, 27.597], [-1.116, -15.914, 27.597]]}, "work_of_adhesion_is_capped": "The calculated work to part is larger than the metal's own work of cohesion, so the work of adhesion is the latter. The work to part is the interface's, and a margin of under about 0.1 J/m² doesn't settle which would break first.", "notes_on_the_results": {"warnings": ["The first layer's atoms have moved sideways against one another by 1.1 Å in rms, so that layer has turned or rearranged under the rest of the film, and the results are for that structure. In PET-MAD this placing takes 3.07 J/m² to part, against a median of 3.07 for all 16.", "Relaxed from where they part, the two sides would give 3.35 J/m². The work to part is less, since a side lies lower when it's relaxed as it was first made."]}, "run_times": ["search of a film's placings with PET-MAD (84 atoms): 62 s on 16 vCPUs (AMD EPYC).", "r²SCAN+rVV10 relaxation of a slab, 5 runs (28 to 84 atoms): 18 to 118 s each on 16 vCPUs (AMD EPYC, Intel Xeon)."]}